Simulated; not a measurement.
{"formula": "Co2FeGe", "space_group": "Fm-3m", "property": "relaxed structure and ground state", "method": {"name": "r²SCAN+D4", "program": "dft", "in_general": "The crystal is relaxed with density functional theory in a plane-wave PAW code, using r²SCAN+D4, with spin. That is r²SCAN, a meta-GGA functional, with the D4 correction for dispersion forces. DFT starts from a learned potential's guess (PET-MAD or PET-OMat) where that lies near the starting structure, and from the starting structure too where the guess goes far. A few collinear magnetic orders are tried wherever a moment survives, and the relaxation keeps the starting symmetry unless such an order lowers it. All this is at 0 K, for perfectly ordered crystals, without zero-point energy, spin–orbit coupling or a Hubbard U. D4 adds an attraction between pairs of atoms, whose strength goes by their elements, their numbers of neighbours and their estimated charges, and a term for triples. For many elements the pairs' strength can change abruptly with the number of neighbours, which put steps of up to 40 meV per atom in the energies of their measured crystals as we scaled the cells. Such steps turned up with Be, Na, Mg, K, Ca, Cr, Mn, Fe, Co, Ni, Rb, Sr, Tc, Ru, Pd, In, Sn, Cs, Ba, Eu, Re, Os, Tl and Pb, though seldom with some of them. Smaller ones, of up to about 7 meV per atom, also turned up with some of the other elements, most often Mo and W.", "caveats": ["r²SCAN puts the magnetic metals Cr, Fe and Co too low in energy beside many of their compounds, so one that has been made can seem unstable, most of all where that element is among its competing phases. In our tests, the formation energies of CoSb, Co₂P, Zr₂Co, HfCo₂, FeGe, FeSi and Cr₃Si lay about 0.1 to 0.2 eV per atom above measured ones, but those of Pt's alloys with Cr or Fe (CrPt₃, FePt, FePt₃ and Fe₃Pt) lay about as far below."]}, "notes": ["r²SCAN puts the magnetic metals Cr, Fe and Co too low in energy beside many of their compounds, so one that has been made can seem unstable, most of all where that element is among its competing phases. In our tests, the formation energies of CoSb, Co₂P, Zr₂Co, HfCo₂, FeGe, FeSi and Cr₃Si lay about 0.1 to 0.2 eV per atom above measured ones, but those of Pt's alloys with Cr or Fe (CrPt₃, FePt, FePt₃ and Fe₃Pt) lay about as far below.", "The dispersion term of r²SCAN+D4 can change abruptly with an atom's number of neighbours. As we scaled measured crystals' cells, this put steps of up to 39 meV per atom in the energies of some with Fe, and of up to 9 meV per atom in the energies of some with Co. We didn't check this crystal or its elements' references for such a step. One could make its cell and energy wrong."], "values": {"volume_Å3_per_atom": 11.5, "density_g_per_cm3": 8.89, "formation_energy_eV_per_atom": -0.223, "band_gap_eV": 0.0, "magnetic_order": "ferromagnetic", "net_spin_moment_μB_per_formula_unit": 6.0, "largest_atomic_spin_moment_μB": 3.11}, "structure": {"cell": {"a": 5.688}, "sites": [["Co", "8c", 0.25, 0.25, 0.25], ["Fe", "4a", 0, 0, 0], ["Ge", "4b", 0.5, 0.5, 0.5]], "relaxed_in": "r²SCAN+D4", "starting_structure": "a calculated one from the Materials Project", "before_relaxation": {"space_group": "Fm-3m", "cell": {"a": 5.703}, "sites": [["Co", "8c", 0.25, 0.25, 0.25], ["Fe", "4a", 0, 0, 0], ["Ge", "4b", 0.5, 0.5, 0.5]]}}, "notes_on_the_results": {"notes": ["Relaxed Co₂FeGe: space group Fm-3m, 4 atoms in the primitive cell, 11.50 Å³ per atom, 8.89 g/cm³", "Neighbours: Co has 4 Ge at 2.46 Å, 4 Fe at 2.46 Å and 6 Co at 2.84 Å. Fe has 8 Co at 2.46 Å and 6 Ge at 2.84 Å. Ge has 8 Co at 2.46 Å and 6 Fe at 2.84 Å.", "Formation energy: −0.223 eV per atom, from ferromagnetic fcc Co (space group Fm-3m; r²SCAN+D4 puts this form 26 meV per atom lower than hcp Co), ferromagnetic bcc Fe (space group Im-3m) and Ge (space group Fd-3m).", "Magnetism: ferromagnetic, with a net moment of 6.00 μB per formula unit (μ₀M = 1.520 T). The moments within atomic spheres, whose radii are about 0.4 of each atom's shortest bond and so grow with it, are Co 1.54, Fe 3.11 μB.", "This is the lowest state found from nine collinear starts. On the structure relaxed from parallel spins, rougher runs with fewer k-points give the states these energies in meV per Co or Fe atom, by the share of pairs that are opposed: parallel, 0; 1/4 of Co–Fe at 2.46 Å and 1/3 of Co–Co at 2.84 Å, +156; 1/4 of Co–Fe at 2.46 Å and half of Co–Co at 2.84 Å, +188. With each relaxed and with the full k-points, the best other state of short period lies 178 meV per Co or Fe atom higher. An order that turns over less often, as with two layers up and two down, or unevenly, as with one spin in four, lies closer to parallel spins, at +143 meV per Co or Fe atom with the full k-points, but isn't counted as the best other state. The list leaves out further states, from +274 up.", "Band gap (r²SCAN+D4): none, so it is a metal. The density of states at the Fermi level, averaged over about 0.1 eV, is 0.15 per eV per atom. Its spin polarisation is 100%, in favour of the majority spin. It is a half-metal: the minority spin has a gap of 0.72 eV, with the Fermi level 0.54 eV above the gap's lower edge."]}, "run_times": {"this_calculation": ["r²SCAN+D4 single point, 8 runs: from 3 s (4 atoms, 6×6×6 k-mesh, spin-polarised) to 13 s (8 atoms, 432 k-points, spin-polarised, light settings) on 4 vCPUs, summing to 62 s.", "r²SCAN+D4 single point, 2 runs (16 atoms, spin-polarised): 6 s (216 k-points, light settings) and 20 s (490 k-points) on 16 vCPUs.", "r²SCAN+D4 relaxation (4 atoms, 9×9×9 k-mesh, spin-polarised, 5 steps): 7 s on 4 vCPUs (AMD EPYC).", "r²SCAN+D4 relaxation, 4 runs (spin-polarised): from 5 s (4 atoms, 17×17×17 k-mesh, 4 steps) to 15 s (16 atoms, 210 k-points, 7 steps) on 16 vCPUs (AMD EPYC), summing to 37 s.", "r²SCAN+D4 single point, 3 runs (spin-polarised, light settings): from 27 s (4 atoms, 9×9×9 k-mesh) to 1.8 min (8 atoms, 432 k-points) on 4 vCPUs (AMD EPYC), summing to 2.8 min.", "r²SCAN+D4 single point with band energies, 2 runs (4 atoms, 17×17×17 k-mesh, spin-polarised): 8 s (bands at 5 k-points) and 10 s (bands at 145 k-points) on 4 vCPUs (AMD EPYC).", "Together these used 34 vCPU-minutes."]}}